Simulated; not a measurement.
{"formula": "Ba2PdAl", "space_group": "R3m", "property": "optical response and colour of a metal", "method": {"name": "r²SCAN+rVV10", "program": "dft", "known_error": "In our tests on 21 metals, its reflectance near 633 nm missed the measured one by 4 percentage points in the median, but by 19 to 28 in copper, TiN and AuAl₂, and in an earlier test by 38 in VN."}, "notes": ["The spectrum is that of independent particles, without local fields or spin–orbit coupling. The free electrons' damping isn't calculated, but taken as 0.1 eV. The transitions between bands are smeared by 0.1 eV, and their lifetimes, which would smooth peaks and dips, are left out.", "A reflectance is a flat surface's at normal incidence, and the colour is that of its mirror reflection in daylight. They and ε are means over polarisations. The film is free-standing and has that mean ε, and the sunlight is AM1.5G. The sphere is far smaller than the wavelength, and a value for a range is a mean over photon energy.", "These are the figures of the magnetic order that is given, and can change much with that order. The plasma energy and colour can be far off if the moments are false. Local fields would change ε most for light polarised perpendicular to its layers.", "The lowest plasmon is taken as the first energy at which ε₁ rises through zero with an ε₂ under 2, or under 5 if that zero is sharp. The strongest peak of energy loss can lie far higher.", "The remaining notes are on the crystal's structure and ground state.", "r²SCAN+rVV10 can give a metal moments that are too large, or that the real one lacks, and can choose the wrong order."], "caution": "The crystal's structure or ground state is in some doubt; see the notes after the results.", "values": {"unscreened_plasma_energy_of_free_electrons_eV": 2.88, "least_unscreened_plasma_energy_over_polarisations_eV": 1.95, "polarisation_of_plasmon_and_onset": "across c", "lowest_plasmon_eV": 5.54, "interband_onset_eV": null, "reflectance_percent": {"450 nm": 49, "550 nm": 60, "633 nm": 63, "650 nm": 63}, "permittivity_at_633_nm": {"ε1": -8.4, "ε2": 8.6}, "interband_ε2": {"0.5 eV": 37, "0.75 eV": 28, "1 eV": 31, "1.25 eV": 31, "1.5 eV": 18, "2 eV": 7.9, "3 eV": 3.4, "5 eV": 2.2}, "plasmonic_quality_−ε1/ε2_at_633_nm": 0.98, "colour_CIELAB": {"L*": 82, "a*": -1, "b*": 11, "C*": 11}, "sunlight_absorbed_by_an_opaque_piece_percent": 41, "daylight_through_a_10_nm_film_percent": 52, "width_of_hyperbolic_range_eV": 0.0, "absorption_of_a_small_sphere_in_water_um2_per_um3": {"400 to 700 nm": 45, "700 to 1350 nm": 6.7}, "mean_interband_ε2_from_800_to_2500_nm": 28}, "structure": {"cell": {"a": 4.472, "c": 26.468}, "sites": [["Ba", "3a", 0, 0, 0], ["Ba", "3a", 0, 0, 0.1713], ["Pd", "3a", 0, 0, 0.4189], ["Al", "3a", 0, 0, 0.7524]], "relaxed_in": "r²SCAN+rVV10", "starting_structure": "a calculated one from the Alexandria database"}, "ground_state": {"method": "r²SCAN+rVV10", "program": "dft", "energy_above_hull_meV_per_atom": 38, "magnetic_order": "ferromagnetic", "kind_of_order_is_decided_in_this_method": false}, "notes_on_the_results": {"notes": ["The free electrons' plasma energy is 2.88 eV (3.2 across c and 2.0 along c). The plasmon is given for light polarised across c, where the crystal conducts best. That polarisation's ε₁ first rises through zero at 0.87 eV, but with an ε₂ of 31 that is too damped to count as a plasmon. The lowest zero that is sharp, or has little loss, is the plasmon at 5.54 eV. By axis, the lowest plasmons are: 5.54 eV (a zero at 0.87 eV is too damped) across c and 7.43 eV (a zero at 0.27 eV is too damped) along c.", "Up to 8 eV, the mean ε₂ of the transitions between bands has local peaks of 5.9 at 3.6 eV and 2.6 at 6.1 eV. For light polarised across c, the ε₂ of the transitions between bands is already over 1 at 0.3 eV, the lowest energy that is looked at, so no onset is given. A clear window, in which it stays under 1 just above the plasmon, is looked for only where the plasmon lies under 5 eV.", "At 633 nm, by axis, ε is −11 + 9.0i across c and −2.4 + 7.7i along c. Depending on the polarisation, it reflects 72% across c and 46% along c, a contrast of 26 points.", "Between 0.5 and 5 eV, a small sphere of it in water absorbs with its most prominent peak at 2.79 eV, where its cross-section for each volume is 91 μm² per μm³ and ε is −3.1 + 2.4i for the polarisation that absorbs most. The sphere's plasmon needs ε₁ near −3.5 and a small ε₂.", "From 2.49 eV to 3.17 eV, ε₁ is negative for one polarisation and positive for another, and that is the widest of several such stretches. But to count as hyperbolic it has to be larger in size than ε₂ in both, and no such range is 0.05 eV wide. Within that stretch it comes nearest at 2.80 eV, where ε is −3.0 + 2.4i across c and 1.3 + 5.2i along c.", "The remaining notes are on the crystal's structure and ground state.", "The magnetic order is undecided, since no order with opposed spins was tried."]}, "run_times": {"this_property": ["r²SCAN+rVV10 single point with independent-particle optics (4 atoms, 1,350 k-points, 78 bands, k·p interpolation between the k-points, spin-polarised): 60 s on 16 vCPUs (AMD EPYC)."]}}